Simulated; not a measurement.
{"formula": "Ni2AlO2(BO3)", "space_group": "Pbam", "property": "refractive index and optical absorption", "method": {"name": "r²SCAN+U by independent particles, moved to HSE06's gap, without excitons, local fields, phonons or spin–orbit coupling", "program": "dft", "known_error": "We have no test on magnets, and in our tests on 54 other crystals with direct gaps over 1.2 eV, it missed the refractive index measured below the gap by 3% on average."}, "notes": ["In a magnet one shift for all transitions is crude, and those within an ion's own shell, which colour many such crystals, are missing.", "The onsets share the error of HSE06's gap. In our tests on 44 magnetic insulators of 3d metals, HSE06 missed the measured gap, mostly an edge of absorption, by 0.7 eV on average, and was usually too wide.", "Coordinates of k are in the reciprocal axes of the conventional cell.", "The remaining notes are on the crystal's structure and ground state.", "In our tests on oxides of divalent Mn or Ni, the gap in r²SCAN with a U was mostly too narrow, by up to 1.8 eV.", "r²SCAN+U can choose the wrong magnetic order, or give one to a crystal that really has none."], "values": {"refractive_index_at_long_wavelengths": 1.85, "electronic_permittivity": 3.42, "refractive_index_at_589_nm": 1.87, "refractive_index_at_589_nm_by_polarisation": {"along a": 1.92, "along b": 1.88, "along c": 1.82}, "birefringence_at_long_wavelengths": 0.089, "birefringence_at_589_nm": 0.098, "abbe_number": 49, "onset_of_direct_absorption_at_1_per_μm_eV": 5.16, "onset_above_band_gap_eV": 0.34, "onset_of_direct_absorption_at_10_per_μm_eV": 5.6, "direct_absorption_at_589_nm_per_μm": 0, "efficiency_of_an_ideal_solar_cell_0.5_μm_thick_by_direct_absorption_percent": 0.0}, "structure": {"cell": {"a": 9.232, "b": 12.014, "c": 2.891}, "sites": [["Ni", "2a", 0, 0, 0], ["Ni", "2d", 0, 0.5, 0.5], ["Ni", "4g", 0.0041, 0.2799, 0], ["Al", "4h", 0.2384, 0.8857, 0.5], ["B", "4h", 0.2328, 0.139, 0.5], ["O", "4g", 0.1147, 0.8569, 0], ["O", "4g", 0.1278, 0.4215, 0], ["O", "4h", 0.1192, 0.6402, 0.5], ["O", "4h", 0.1573, 0.0394, 0.5], ["O", "4h", 0.1611, 0.2397, 0.5]], "relaxed_in": "r²SCAN+U (U = 2.4 eV on Ni)", "starting_structure": "a calculated one from the Materials Project"}, "ground_state": {"method": "r²SCAN+U", "program": "dft", "energy_above_hull_meV_per_atom": 0, "magnetic_order": "antiferromagnetic"}, "notes_on_the_results": {"notes": ["Every transition is moved up by 1.24 eV, which makes the least direct gap 4.81 eV, as in HSE06. That is also its band gap.", "The transition across r²SCAN+U's least direct gap, at a point near k = (0.5, 0, 0.15), is forbidden or nearly so: its Kane energy 2|p|²/m is under 0.01 eV. No transition at that point up to 3.0 eV higher has a mean Kane energy of 1 eV.", "Direct absorption that is under 1 per μm, but can still matter in a thick piece, begins at the least direct gap of 4.81 eV.", "The polarisations' onsets lie close together: their spread, from where one reaches 1 per μm to where all do, is 0.03 eV.", "Up to 12 eV, the mean ε₂, smoothed by 0.1 eV, has peaks of 1.8 at 6.3 eV, 2.6 at 8.5 eV and 2.4 at 10.1 eV."]}, "run_times": {"this_property": ["HSE06 single point with band energies (36 atoms, 24 k-points, bands at 5 k-points, spin-polarised): 69 s on 16 vCPUs (AMD EPYC).", "r²SCAN+U single point with independent-particle optics, 2 runs (36 atoms, 120 k-points, spin-polarised): 58 s (1 k-point for the optics, 93 empty bands) and 13 min (122 empty bands, k·p interpolation between the k-points) on 16 vCPUs (AMD EPYC).", "Together these used 4.0 vCPU-hours."]}}